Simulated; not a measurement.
{"formula": "Cu2MgSiTe4", "space_group": "I-42m", "property": "lattice thermal conductivity", "of": {"temperature_K": 300}, "method": {"name": "the phonons' Boltzmann equation with three-phonon, four-phonon and isotope scattering, and wave-like tunnelling between branches, on forces from r²SCAN+rVV10", "program": "The DFT code, phono3py 4.13 and FourPhonon 1.3, with our own scripts for the force constants", "known_error": "In our test of r²SCAN near 300 K on 44 crystals that are bonded in three dimensions, it lay typically 13% above single crystals' measured values and 50% above polycrystals', and one in ten was off by a factor of 2."}, "notes": ["The crystal is taken as perfectly ordered, and any mixing of its elements on one kind of site, as in a solid solution, would usually lower the conductivity, and greatly if their masses differ widely.", "The conductivity is a mean over directions, for the perfect lattice as it is at 0 K, whether or not that survives to this temperature.", "The force constants were fitted to the forces in 140 randomly displaced supercells, with Born charges found by perturbation theory with r²SCAN.", "The strongest bonds set the cubic forces' share, which says little of a loosely held atom.", "The carriers' medians are weighted by the heat that each mode carries, and that of the free path needn't be the product of the other two. These medians follow whichever modes still carry the heat, so more scattering can raise them.", "Branches are counted from the lowest at each wavevector.", "The phonons' mesh has 1,210 wavevectors, and a listed mode's share of the heat is that of all its equivalent wavevectors together. The modes nearest Γ also stand for the longer waves that the mesh misses, so their shares, and those of the lowest frequencies, depend on the mesh. The four-phonon rates are sampled at random, so the lifetime and share of a mode that is scattered mostly that way can be far off.", "Tunnelling between branches is in the conductivity, and is left out of the shares of the heat and of the medians.", "The grains' walls are taken to scatter every phonon. The values by axis within one grain have the bulk crystal's tunnelling.", "Wavevectors q are in the reciprocal axes of the conventional cell.", "The values leave out spin–orbit coupling.", "The remaining notes are on the crystal's structure and ground state.", "r²SCAN+rVV10 puts Cu's and Ag's filled d levels too high, so such a compound's gap is typically 0.6 to 1.1 eV too narrow, and can close.", "With spin–orbit coupling a gap in r²SCAN+rVV10 is usually too narrow, so it needn't be nearer the real one than the gap without."], "values": {"conductivity_W_per_m_K": 6.1, "conductivity_by_axis_W_per_m_K": {"a": 6.5, "b": 6.5, "c": 5.2}, "isotopically_pure_conductivity_W_per_m_K": 6.2, "conductivity_in_100_nm_grains_W_per_m_K": 2.9, "conductivity_by_axis_within_one_100_nm_grain_W_per_m_K": {"a": 3.2, "b": 3.2, "c": 2.3}, "frequency_below_which_heat_is_carried_in_100_nm_grains_cm-1": {"50%": 44, "90%": 97}, "percent_of_heat_by_the_lowest_three_branches_in_100_nm_grains": 59, "lattice_thermal_diffusivity_mm2_per_s": 4.3, "isochoric_heat_capacity_MJ_per_m3_K": 1.42, "heat_carriers": {"median_free_path_nm": 110, "median_speed_km_per_s": 1.9, "median_lifetime_ps": 52, "percent_of_heat_capacity_that_carries_half_the_heat": 0.77}, "frequency_below_which_heat_is_carried_cm-1": {"50%": 30, "90%": 72}, "percent_of_heat_by_frequency_cm-1": {"0 to 20": 27, "20 to 30": 19, "30 to 40": 20, "40 to 50": 11, "50 to 60": 5, "60 to 70": 7, "70 to 80": 3, "80 to 90": 2, "90 to 100": 1, "over 100": 5}, "percent_of_heat_by_branch": {"1": 30, "2": 29, "3": 19, "4": 2, "5": 3, "6": 6, "7 to 24": 11}, "modes_that_carry_the_most_heat": [{"branch": 3, "at": "q = (1/11, 0, 0)", "equivalent_wavevectors": 4, "frequency_cm-1": 19, "speed_km_per_s": 3.7, "lifetime_ps": 200, "percent_of_heat": 5.0}, {"branch": 1, "at": "q = (1/11, 0, 0)", "equivalent_wavevectors": 4, "frequency_cm-1": 12, "speed_km_per_s": 2.3, "lifetime_ps": 410, "percent_of_heat": 3.9}, {"branch": 2, "at": "q = (1/11, 0, 0)", "equivalent_wavevectors": 4, "frequency_cm-1": 12, "speed_km_per_s": 2.4, "lifetime_ps": 390, "percent_of_heat": 3.9}, {"branch": 3, "at": "q = (1/11, 0, 1/5)", "equivalent_wavevectors": 8, "frequency_cm-1": 30, "speed_km_per_s": 3.8, "lifetime_ps": 67, "percent_of_heat": 3.3}, {"branch": 1, "at": "q = (1/11, 0, 1/5)", "equivalent_wavevectors": 8, "frequency_cm-1": 12, "speed_km_per_s": 1.6, "lifetime_ps": 310, "percent_of_heat": 2.7}, {"branch": 2, "at": "q = (1/11, 0, 1/5)", "equivalent_wavevectors": 8, "frequency_cm-1": 18, "speed_km_per_s": 2.3, "lifetime_ps": 140, "percent_of_heat": 2.6}, {"branch": 3, "at": "q = (0, 0, 1/5)", "equivalent_wavevectors": 2, "frequency_cm-1": 21, "speed_km_per_s": 3.6, "lifetime_ps": 170, "percent_of_heat": 2.4}, {"branch": 3, "at": "q = (1/11, 1/11, 0)", "equivalent_wavevectors": 4, "frequency_cm-1": 29, "speed_km_per_s": 3.9, "lifetime_ps": 83, "percent_of_heat": 2.0}], "heat_capacity_weighted_anharmonic_linewidth_percent_of_frequency": 1.3, "cubic_forces_at_classical_thermal_displacements_percent_of_harmonic": 21, "four_phonon_percent_of_heat_carrying_phonons_scattering": 18, "tunnelling_percent_of_conductivity": 1}, "structure": {"cell": {"a": 6.11, "c": 11.741}, "sites": [["Cu", "4d", 0, 0.5, 0.25], ["Mg", "2a", 0, 0, 0], ["Si", "2b", 0, 0, 0.5], ["Te", "8i", 0.232, 0.232, 0.3667]], "relaxed_in": "r²SCAN+rVV10", "starting_structure": "a calculated one, made by putting other elements into a structure from the Materials Project or the Crystallography Open Database and relaxing it with the learned potential PET-OMat"}, "ground_state": {"method": "r²SCAN+rVV10", "program": "dft", "energy_above_hull_meV_per_atom": 25, "magnetic_order": "none"}, "notes_on_the_results": {"notes": ["The conductivity would be 25% higher without four-phonon scattering, and 1% lower in the relaxation-time approximation.", "Our own correction for the longest sound waves, which phono3py's mesh samples poorly, gives 14% of the conductivity.", "By the fitted force constants, the lowest optical mode at Γ is 49 cm⁻¹, moving the atoms mostly perpendicular to c, with 70% of its kinetic energy on Te and 20% on Cu; and the lowest mode of the waves that double the cell, at q = (1/2, 1/2, 0), is 35 cm⁻¹, moving the atoms mostly perpendicular to c, with 61% of its kinetic energy on Te and 39% on Cu. Under 40 cm⁻¹ the fit can be off by tens of cm⁻¹, and can hide a weak instability.", "A separate calculation of its harmonic spectrum, by frozen waves, found no imaginary mode at its own wavevectors."]}, "run_times": {"this_property": ["Drawing of randomly displaced supercells: 1 s on 4 vCPUs (Intel Xeon).", "r²SCAN+rVV10 single point, 128 runs: from 8 s (24 atoms, 12 k-points) to 24 s (40 atoms, 6 k-points) on 16 vCPUs, summing to 28 min.", "r²SCAN+rVV10 single point, 16 runs (24 atoms, 9 k-points): 20 to 40 s each on 4 vCPUs (AMD EPYC), summing to 7.1 min.", "r²SCAN DFPT permittivity and Born charges with their ground state (8 atoms, 5×5×5 k-mesh, further k-points of its own for the field's response): 84 s on 4 vCPUs (AMD EPYC).", "phono3py and FourPhonon, phonon Boltzmann transport with three-phonon scattering and randomly sampled four-phonon processes, after a fit of force constants to given forces (8 atoms, 1,210 three-phonon q-points): 2.5 min on 16 vCPUs (Intel Xeon).", "Together these used 8.8 vCPU-hours."]}}